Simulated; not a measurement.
{"material": "amorphous SiO₂/largely crystalline HfO₂ with an oxide layer of 75% Mo and 25% La", "family": "dipole layers between amorphous silica and largely crystalline hafnia", "design": {"dopant": "Mo", "codopant": "La", "share": 25}, "added_cations_1e14_per_cm2": {"La": 1.81, "Mo": 5.44}, "method": "Learned potentials made this structure. NEP89 quenched the two films, and PET-MAD relaxed them, and then, with every mass set to 25 u, melted the middle of the stack at 5000 K, held it at 3200 K for 4.5 ps, cooled it to 1400 K in 9 ps and then to 100 K, and relaxed it. r²SCAN at 500 eV (PAW, Γ point, dipole correction) then relaxed it for up to 12 steps, towards 0.12 eV/Å. Atoms tagged 0 stayed where the potentials put them, and those tagged 2 moved as one body. The undoped stacks' and crystalline oxides' values were calculated beforehand in the DFT code, with the same PAW files. A threshold shift is the vacuum step of a blank, which is the same stack with a layer of HfO₂, less this stack's.", "check_against_measurements": "This method missed its check: for six elements, differences between mean shifts were 0.32 V off, where 0.25 was allowed and predicting no change gives 0.44. That supports a large change's direction, and not its size. The other quantities are unchecked. No measured shift was compared for Mo.", "limits": "There is no silicon channel, gate metal or fixed charge, and the layer was put at the interface by hand. The potentials have no explicit long-range electrostatics. PET-MAD's energies favour large dipoles more than r²SCAN's do, so it probably exaggerates differences between layers. The slab's free faces can set its gap. The melt's height is fixed by an assumed volume for each oxide, which the added thickness mostly repeats.", "note": "This is one small glass. Its step scatters from glass to glass by 0.6 to 1.2 V, depending on the layer, so only the mean of many is a prediction. A state's shares are as the DFT code divides it among the atoms, and another division would give other shares.", "zero_of_the_shifts": "The blank only adds HfO₂ to HfO₂, which should shift nothing, yet its vacuum step lies 0.26 ± 0.05 V from that of the stack with no layer, for an unknown cause. So the zero of these shifts is unsure by about that much, and those from the blank were mostly more negative than the measured ones.", "threshold_shift_of_all_cells_V": {"mean": -0.326, "standard_error": 0.084, "cells": 125, "mean_from_the_stack_with_no_layer": -0.053}, "r2SCAN": {"vacuum_step_hafnia_less_silica_eV": -0.539, "slab_gap_eV": 2.24, "highest_filled_state_shares": {"O": 0.93, "Si": 0.0, "Hf": 0.02, "Mo": 0.02, "La": 0.03}, "lowest_empty_state_shares": {"O": 0.35, "Si": 0.0, "Hf": 0.04, "Mo": 0.6, "La": 0.0}, "threshold_shift_V": -1.138, "largest_force_left_eV_per_angstrom": 2.039, "dopants": {"La": {"effective_coordination_number": 6.3, "oxygen_bond_angstrom": 2.48, "share_of_its_oxygens_on_Si": 0.0, "share_of_its_oxygens_on_Hf": 0.62}, "Mo": {"effective_coordination_number": 4.1, "oxygen_bond_angstrom": 1.804, "share_of_its_oxygens_on_Si": 0.19, "share_of_its_oxygens_on_Hf": 0.48}}, "Si_O_Si_bridges": 45, "oxygens_on_one_Si": 6, "O_O_bonds": 0}, "structure_from_the_learned_potentials": {"cell_angstrom": [10.5, 10.5, 31.0], "elements": "O O O O Si O O Si Si Si O O Si O O O O Si Si O O O O O Si Si O Si O O O O O Si Si Si O Si Si Si Si O O O O O O Si O O O O O O O O O O Si Si Si O O Si O O Si O O O Si O O O Hf O O Hf O O O Hf O O Hf O Hf Hf O O O O Hf Hf Hf O O O Hf Hf O O O O O O O Hf Hf Hf Hf O O Hf Hf O O O O Hf O O Hf Hf O Hf O Hf O O O Hf O O O O O O Hf O O O O O O Mo O O O O O Mo O O O Mo Mo Mo O O O O O O La O O O O O O Mo La", "tags": "01001011111001110110111010011010100000000111001001101010000100000110111021211212122221222112111221122222221111111222111112112112121212122222121111111111111111111111111111111", "positions_angstrom": [[6.782, 2.084, 7.704], [9.455, 7.989, 10.863], [2.41, 1.189, 8.501], [6.141, 0.869, 5.464], [2.368, 8.903, 11.204], [6.708, 7.78, 6.732], [5.382, 7.142, 12.606], [0.086, 2.097, 11.163], [10.034, 4.973, 9.952], [6.394, 8.267, 12.018], [2.839, 10.014, 12.26], [4.824, 8.987, 5.585], [7.979, 6.825, 7.15], [4.763, 1.265, 12.687], [4.796, 5.654, 10.449], [0.599, 5.893, 10.803], [10.348, 5.186, 8.386], [2.94, 1.936, 9.826], [8.318, 7.21, 10.016], [9.706, 1.882, 8.106], [1.663, 2.054, 10.815], [7.577, 8.382, 13.147], [8.557, 5.617, 10.252], [5.014, 4.557, 7.901], [5.232, 0.642, 11.246], [10.426, 5.354, 6.77], [1.465, 5.712, 6.318], [0.906, 2.138, 14.093], [1.958, 9.29, 9.695], [2.702, 5.34, 8.596], [10.033, 3.504, 10.579], [10.083, 3.88, 6.214], [10.464, 1.934, 12.777], [9.359, 0.531, 8.94], [7.016, 2.098, 6.091], [4.957, 0.007, 6.192], [5.346, 5.989, 5.642], [6.513, 0.741, 8.561], [1.21, 9.049, 8.224], [5.143, 7.518, 6.252], [9.977, 2.309, 6.56], [6.906, 7.685, 10.594], [0.275, 1.773, 15.499], [1.818, 6.32, 15.064], [9.336, 6.486, 6.275], [7.905, 10.429, 8.579], [3.922, 0.764, 10.33], [2.366, 6.455, 7.469], [0.948, 1.643, 6.225], [5.706, 9.656, 11.682], [6.326, 1.162, 10.148], [7.331, 5.355, 7.34], [1.194, 8.19, 12.07], [8.602, 1.874, 5.751], [3.717, 3.36, 9.756], [1.222, 7.476, 8.014], [6.362, 3.542, 5.691], [3.753, 7.246, 7.115], [2.174, 0.802, 6.905], [4.215, 6.515, 11.696], [5.979, 4.816, 6.62], [10.334, 9.829, 8.499], [5.356, 10.391, 7.79], [4.13, 4.898, 9.217], [1.809, 9.721, 6.877], [3.459, 7.729, 10.993], [3.501, 0.449, 13.42], [3.577, 0.885, 6.084], [9.679, 0.927, 10.486], [3.282, 5.575, 12.652], [0.073, 7.148, 11.675], [8.545, 7.534, 8.47], [7.577, 5.587, 23.71], [9.26, 9.508, 21.583], [2.325, 6.706, 24.006], [4.102, 7.033, 19.887], [9.326, 4.253, 21.716], [9.327, 1.454, 24.008], [2.176, 1.315, 18.034], [7.575, 8.113, 23.518], [1.212, 3.805, 13.999], [4.075, 4.122, 25.106], [4.067, 2.866, 23.523], [5.826, 8.078, 25.469], [2.325, 1.457, 24.008], [7.585, 4.472, 19.978], [5.827, 6.704, 24.001], [4.075, 9.371, 25.104], [2.328, 5.272, 25.536], [0.578, 4.636, 19.893], [3.954, 10.025, 14.655], [0.572, 8.112, 23.52], [7.454, 8.419, 21.368], [2.189, 0.601, 20.008], [4.078, 3.062, 21.409], [5.829, 5.27, 25.53], [0.574, 2.863, 23.525], [5.623, 9.585, 21.05], [0.35, 2.157, 17.506], [5.826, 1.455, 24.006], [9.326, 2.827, 25.478], [2.323, 8.079, 25.476], [5.826, 0.019, 25.533], [2.327, 0.021, 25.534], [4.075, 0.34, 23.714], [7.575, 2.862, 23.522], [7.109, 3.923, 16.126], [9.256, 5.724, 20.203], [7.573, 3.131, 21.483], [0.549, 3.17, 21.423], [4.019, 8.411, 21.398], [6.041, 5.284, 18.152], [0.475, 1.934, 19.812], [0.575, 9.368, 25.105], [7.576, 9.367, 25.103], [9.326, 0.017, 25.534], [1.54, 8.395, 17.282], [2.363, 9.551, 21.604], [5.77, 7.089, 21.894], [6.031, 0.757, 19.766], [9.342, 7.02, 21.859], [7.576, 0.338, 23.716], [2.305, 5.687, 20.255], [5.82, 5.709, 20.109], [9.325, 8.076, 25.472], [0.561, 8.401, 21.401], [2.339, 4.243, 21.707], [7.577, 4.121, 25.103], [5.878, 1.746, 21.782], [9.325, 5.27, 25.532], [4.09, 1.606, 19.901], [0.576, 4.119, 25.109], [2.276, 1.734, 21.779], [5.825, 2.83, 25.474], [3.206, 9.312, 19.287], [0.576, 0.336, 23.715], [0.578, 5.585, 23.716], [2.324, 2.83, 25.48], [9.328, 6.704, 24.003], [4.067, 8.115, 23.52], [9.436, 1.645, 21.842], [4.075, 5.589, 23.715], [6.175, 2.614, 18.398], [7.496, 7.01, 20.009], [4.809, 1.588, 16.065], [5.123, 10.37, 16.209], [4.272, 8.431, 16.804], [2.299, 6.98, 21.847], [7.839, 1.753, 20.023], [3.732, 4.354, 15.308], [2.387, 1.526, 13.878], [7.376, 3.932, 17.785], [1.359, 3.828, 17.195], [8.925, 5.581, 18.154], [0.573, 7.101, 19.827], [3.05, 8.01, 18.0], [9.276, 0.4, 20.094], [2.549, 5.001, 14.265], [7.712, 9.861, 19.792], [9.516, 0.504, 18.354], [6.632, 10.054, 15.539], [7.487, 5.715, 14.231], [9.167, 7.382, 15.647], [9.006, 3.044, 17.825], [0.351, 6.02, 17.232], [5.752, 4.281, 21.61], [0.487, 9.927, 20.008], [3.936, 4.384, 19.774], [9.916, 6.536, 13.042], [5.438, 10.409, 18.036], [2.616, 6.186, 18.106], [8.486, 7.045, 14.104], [3.796, 3.119, 17.665]]}, "structure_after_r2SCAN": {"cell_angstrom": [10.5, 10.5, 31.0], "elements": "O O O O Si O O Si Si Si O O Si O O O O Si Si O O O O O Si Si O Si O O O O O Si Si Si O Si Si Si Si O O O O O O Si O O O O O O O O O O Si Si Si O O Si O O Si O O O Si O O O Hf O O Hf O O O Hf O O Hf O Hf Hf O O O O Hf Hf Hf O O O Hf Hf O O O O O O O Hf Hf Hf Hf O O Hf Hf O O O O Hf O O Hf Hf O Hf O Hf O O O Hf O O O O O O Hf O O O O O O Mo O O O O O Mo O O O Mo Mo Mo O O O O O O La O O O O O O Mo La", "tags": "01001011111001110110111010011010100000000111001001101010000100000110111021211212122221222112111221122222221111111222111112112112121212122222121111111111111111111111111111111", "positions_angstrom": [[6.782, 2.084, 7.704], [9.566, 7.988, 10.809], [2.41, 1.189, 8.501], [6.141, 0.869, 5.464], [2.435, 8.914, 11.192], [6.708, 7.78, 6.732], [5.53, 7.206, 12.543], [0.049, 2.118, 11.127], [9.99, 4.972, 9.955], [6.443, 8.422, 11.958], [2.856, 10.044, 12.26], [4.824, 8.987, 5.585], [7.979, 6.825, 7.15], [4.747, 1.404, 12.591], [4.864, 5.701, 10.379], [0.551, 5.806, 10.892], [10.348, 5.186, 8.386], [2.918, 1.968, 9.816], [8.363, 7.253, 10.021], [9.706, 1.882, 8.106], [1.625, 2.105, 10.765], [7.668, 8.788, 12.969], [8.53, 5.653, 10.254], [5.014, 4.557, 7.901], [5.214, 0.724, 11.195], [10.426, 5.354, 6.77], [1.465, 5.712, 6.318], [0.968, 2.318, 13.974], [1.964, 9.285, 9.69], [2.702, 5.34, 8.596], [9.938, 3.473, 10.49], [10.083, 3.88, 6.214], [10.46, 2.011, 12.735], [9.359, 0.531, 8.94], [7.016, 2.098, 6.091], [4.957, 0.007, 6.192], [5.346, 5.989, 5.642], [6.513, 0.741, 8.561], [1.21, 9.049, 8.224], [5.143, 7.518, 6.252], [9.977, 2.309, 6.56], [6.982, 7.848, 10.546], [0.346, 2.099, 15.408], [1.931, 6.655, 14.722], [9.336, 6.486, 6.275], [7.905, 10.429, 8.579], [3.902, 0.793, 10.285], [2.366, 6.455, 7.469], [0.948, 1.643, 6.225], [5.615, 9.727, 11.623], [6.322, 1.224, 10.115], [7.331, 5.355, 7.34], [1.311, 8.106, 12.045], [8.602, 1.874, 5.751], [3.713, 3.381, 9.767], [1.222, 7.476, 8.014], [6.362, 3.542, 5.691], [3.753, 7.246, 7.115], [2.174, 0.802, 6.905], [4.339, 6.592, 11.637], [5.979, 4.816, 6.62], [10.334, 9.829, 8.499], [5.356, 10.391, 7.79], [4.13, 4.898, 9.217], [1.809, 9.721, 6.877], [3.599, 7.821, 10.94], [3.533, 0.552, 13.359], [3.577, 0.885, 6.084], [9.669, 0.907, 10.486], [3.379, 5.656, 12.555], [0.107, 7.135, 11.708], [8.545, 7.534, 8.47], [7.876, 6.181, 23.372], [9.573, 10.084, 21.234], [2.624, 7.3, 23.669], [4.423, 7.608, 19.536], [9.637, 4.837, 21.359], [9.626, 2.048, 23.67], [2.473, 1.979, 17.76], [7.874, 8.707, 23.18], [1.36, 3.936, 13.753], [4.374, 4.716, 24.769], [4.366, 3.459, 23.186], [6.124, 8.672, 25.132], [2.624, 2.051, 23.67], [7.883, 5.055, 19.639], [6.126, 7.298, 23.664], [4.373, 9.965, 24.767], [2.627, 5.866, 25.198], [0.905, 5.176, 19.515], [4.149, 10.246, 14.6], [0.871, 8.706, 23.182], [7.753, 8.99, 21.034], [2.506, 1.167, 19.703], [4.385, 3.635, 21.078], [6.127, 5.864, 25.192], [0.872, 3.457, 23.188], [5.93, 10.166, 20.786], [0.632, 2.812, 17.268], [6.125, 2.049, 23.668], [9.625, 3.421, 25.14], [2.622, 8.673, 25.138], [6.124, 0.613, 25.195], [2.625, 0.615, 25.196], [4.374, 0.934, 23.376], [7.874, 3.456, 23.184], [7.424, 4.28, 15.796], [9.561, 6.298, 19.843], [7.882, 3.716, 21.15], [0.851, 3.747, 21.093], [4.314, 8.99, 21.07], [6.365, 5.827, 17.791], [0.741, 2.486, 19.506], [0.874, 9.962, 24.767], [7.875, 9.961, 24.765], [9.625, 0.611, 25.197], [2.07, 8.981, 16.905], [2.671, 10.135, 21.304], [6.065, 7.654, 21.542], [6.354, 1.318, 19.491], [9.649, 7.599, 21.505], [7.875, 0.932, 23.378], [2.608, 6.238, 19.919], [6.137, 6.275, 19.778], [9.624, 8.67, 25.135], [0.877, 8.966, 21.065], [2.645, 4.826, 21.38], [7.876, 4.715, 24.765], [6.176, 2.341, 21.457], [9.624, 5.864, 25.194], [4.399, 2.163, 19.591], [0.875, 4.713, 24.771], [2.572, 2.322, 21.444], [6.124, 3.424, 25.136], [3.57, 9.89, 18.993], [0.875, 0.93, 23.377], [0.877, 6.179, 23.378], [2.623, 3.423, 25.142], [9.627, 7.298, 23.665], [4.366, 8.709, 23.182], [9.748, 2.226, 21.516], [4.374, 6.183, 23.377], [6.45, 3.16, 18.091], [7.792, 7.591, 19.667], [5.087, 1.996, 15.724], [5.482, 10.805, 15.946], [4.822, 8.828, 16.639], [2.607, 7.563, 21.493], [8.139, 2.32, 19.718], [3.988, 4.757, 15.142], [2.394, 1.592, 13.805], [7.658, 4.467, 17.453], [1.58, 4.431, 16.597], [9.266, 6.203, 17.803], [0.881, 7.669, 19.477], [3.502, 8.519, 17.746], [9.595, 0.962, 19.785], [2.625, 5.174, 14.185], [8.001, 10.438, 19.496], [9.812, 1.033, 18.058], [6.966, 10.5, 15.202], [7.606, 6.727, 14.894], [9.622, 8.395, 15.449], [9.293, 3.651, 17.634], [0.693, 6.768, 16.936], [6.061, 4.863, 21.28], [0.814, 10.494, 19.693], [4.257, 4.952, 19.448], [9.829, 6.721, 13.095], [5.836, 10.941, 17.738], [2.948, 6.714, 17.801], [8.688, 7.775, 14.19], [4.141, 3.615, 17.353]]}, "run_times": ["melt and quench of 2 cells with the learned potential PET-MAD, 64 runs (173 atoms): 2,351 to 5,609 s each on 4 vCPUs (AMD EPYC, Intel Xeon).", "r²SCAN relaxation, 127 runs (173 atoms): 161 to 933 s each on 16 vCPUs (AMD EPYC, Intel Xeon).", "HSE06 single point, 4 runs (173 atoms): 524 to 1,061 s each on 16 vCPUs (AMD EPYC, Intel Xeon)."]}